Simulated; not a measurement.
{"formula": "SrAu2O4", "space_group": "I4_1/a", "property": "point defect", "of": {"defect": "Au vacancy"}, "method": {"name": "HSE06 supercell at one k-point, with the atoms held where r²SCAN left them after a search in PBEsol, and corrected for its size", "program": "VASP 6.6.1, with our DFT code for the band gap and the permittivities, and pydefect 0.10.1 for the correction", "known_error": "This sort of defect wasn't checked systematically, but donors' levels deeper than 0.1 eV were 0.3 eV from measured ones on average, and anion vacancies' 0.5 eV."}, "notes": ["Charges from +3 to −3 were calculated, in a supercell of 70 atoms whose images lie 10.2 Å apart. There, at one mean-value k-point, away from Γ, VASP relaxed 49 defect structures with PBEsol, and then, with r²SCAN, the best at each charge that the defect held. A relaxation stops, often at its first step in the second functional, once it is predicted to gain under 4 meV more in the first or 8 meV in the second, and that gain is counted. One that runs out of steps may have up to 50 meV left. The size correction (after Kumagai and Oba) uses a static permittivity of 8.9 to 10.8 by axis.", "At a charge of −1 or above, the vacancy's holes can bond the anions around it in many ways. So further starting structures brought those anions together, or moved one towards the empty site. The most promising new structures, if any, were also relaxed in r²SCAN, and count where it finds them clearly lower. A still lower one isn't ruled out.", "Only the nearest neighbours are listed, so longer bonds may be left out.", "The remaining notes are on the crystal's structure and ground state.", "In our tests on compounds of Rh, Ir, Pd, Pt or Au with oxygen or a halogen, the gap in r²SCAN was typically 30 to 50% narrower than HSE06's, which may itself be too wide.", "With spin–orbit coupling a gap in r²SCAN is usually too narrow, so it needn't be nearer the real one than the gap without."], "caution": "Some of these results are doubtful; see the notes after them.", "values": {"host_band_gap_eV": 3.25, "stable_charges": [1, 0, -1, -3], "further_charges_may_be_stable": true, "transition_levels": [{"charges": "+1/0", "above_valence_band_eV": 1.22, "below_conduction_band_eV": 2.03}, {"charges": "0/-1", "above_valence_band_eV": 1.55, "below_conduction_band_eV": 1.7}, {"charges": "-1/-3", "above_valence_band_eV": 2.44, "below_conduction_band_eV": 0.81}]}, "structure": {"origin_choice": 2, "cell": {"a": 6.213, "c": 10.188}, "sites": [["Sr", "4a", 0, 0.25, 0.125], ["Au", "8d", 0, 0, 0.5], ["O", "16f", 0.151, 0.4692, 0.3268]], "relaxed_in": "r²SCAN", "starting_structure": "a measured one from the Crystallography Open Database"}, "ground_state": {"method": "r²SCAN", "program": "our DFT code", "energy_above_hull_meV_per_atom": 0, "magnetic_order": "none"}, "notes_on_the_results": {"notes": ["VASP then ran HSE06 on seven of the defect's structures and on the perfect cell, with the atoms held. Those are the states that were stable in r²SCAN or might become so, and the hybrid hasn't tested any other charge. The valence-band top is the perfect cell's highest level, moved by r²SCAN's step from its k-point to the true top, and the gap of 3.3 eV is HSE06's by our DFT code. These values leave out spin–orbit coupling, which narrows the ground state's gap by 0.11 eV.", "A hybrid can put a charge's structures and spins in another order than r²SCAN does, and tends to favour bonds between anions. So any other one that r²SCAN had relaxed was to be repeated too, if by r²SCAN's differences of energy it would come within 0.2 eV of being stable in HSE06, within 0.5 eV at a charge that HSE06 hadn't yet run, or within 0.8 eV where it has more such bonds than r²SCAN's choice. That added three runs, at a charge of +1, 0 and −1. For the charge of −1, a state with one more such bond and no unpaired electron lies 0.47 eV below the first one that HSE06 ran, and takes its place. r²SCAN had put it about as low as its own choice. One further state at a charge of +2 was left out, since r²SCAN holds its carriers only loosely. It may be stable all the same.", "As the Fermi level rises through the gap, the defect's charge goes from +1 to 0, then −1, then −3. (+1/0) lies 1.22 eV above the valence-band top and 2.03 eV below the conduction-band bottom. (0/−1) lies 1.55 eV above the valence-band top and 1.70 eV below the conduction-band bottom. (−1/−3) lies 2.44 eV above the valence-band top and 0.81 eV below the conduction-band bottom. It takes more than one electron at once, but there the charge −2 lies 0.09 eV higher, so near that a negative U isn't shown.", "Counting from the valence-band top, the study from r²SCAN's energies, in the same gap, has (+1/0) at 0.90 eV; (0/−1) at 1.71 eV; (−1/−2) at 2.15 eV; (−2/−3) at 2.60 eV.", "At a charge of −3, its 4 nearest O (at first 2.01 Å away) move about 0.25 Å outwards. At a charge of −1, one O atom nearby moves 1.2 Å, and then has 1 O at 1.47 Å. At a charge of 0, with one unpaired electron and 65% of the atoms' spin on one O, one O atom nearby moves 1.2 Å, and then has 1 O at 1.47 Å. At a charge of +1, one O atom nearby moves 2.3 Å, into the empty site, and then has 2 O at 1.44 to 1.51 Å.", "At a charge of +1, HSE06 leaves a force of 1.5 eV/Å, net of any in the perfect cell, on an atom, so that state might gain up to some tenths of an eV by relaxing.", "HSE06 often makes so wide a gap too narrow, by a few tenths of an eV or, in the widest, by over 2 eV, so levels may lie further from one edge or both than is given, and one just inside the true gap may be missed."]}, "run_times": {"this_property": ["Our DFT code, r²SCAN single point (14 atoms, 4×4×4 k-mesh): 8 s on 4 vCPUs (AMD EPYC).", "Our DFT code, HSE06 single point with band energies (14 atoms, 4×4×4 k-mesh, bands at 2 k-points): 44 s on 16 vCPUs (AMD EPYC).", "Our DFT code, r²SCAN single point with band energies (14 atoms, 5×5×5 k-mesh, bands at 4 k-points): 10 s on 4 vCPUs (AMD EPYC).", "Our DFT code, r²SCAN DFPT Γ-point phonons, permittivity and Born charges with their ground state (14 atoms, 75 k-points, further k-points of its own for the field's response): 20 s on 16 vCPUs (AMD EPYC).", "pydefect, finite-size charge corrections, 71 runs: 2 to 6 s each on 4 vCPUs (AMD EPYC), summing to 2.8 min.", "Its runs, timed or not, include those on the perfect crystal, and the semilocal search for the defect's structures."]}}